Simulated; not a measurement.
{"formula": "PbZrO3", "space_group": "Cm", "property": "elastic stiffness", "method": {"name": "r²SCAN, from the stresses under small strains with the atoms relaxed, at 0 K", "program": "dft", "known_error": "In our tests of r²SCAN on semiconductors and insulators without moments, the bulk modulus was typically 6% from the measured one (167 crystals), and the shear modulus 4%, mostly too high (57)."}, "notes": ["The values leave out spin–orbit coupling.", "The remaining notes are on the crystal's structure and ground state.", "The gap in r²SCAN is typically 20 to 30% too narrow, by our tests.", "With spin–orbit coupling a gap in r²SCAN is usually too narrow, so it needn't be nearer the real one than the gap without."], "caution": "Some of these results are doubtful; see the notes after them.", "structure": {"cell": {"a": 8.392, "b": 8.266, "c": 4.203, "beta": 90.61}, "sites": [["Pb", "2a", 0, 0, 0], ["Pb", "2a", 0.4842, 0, 0.9489], ["Zr", "4b", 0.2134, 0.2504, 0.521], ["O", "2a", 0.1611, 0, 0.5524], ["O", "2a", 0.713, 0, 0.5792], ["O", "4b", 0.1873, 0.233, 0.0392], ["O", "4b", 0.4516, 0.2192, 0.5635]], "relaxed_in": "r²SCAN", "starting_structure": "a calculated one from the Alexandria database"}, "values": {"bulk_modulus_GPa": null, "shear_modulus_GPa": null, "young_modulus_GPa": null, "poisson_ratio": null, "elastically_stable": null, "elastic_constants_GPa": null, "density_g_per_cm3": 7.89}, "measured": ["Measured on PbZrO3 (Pbam): density 8.3 g/cm³."], "ground_state": {"method": "r²SCAN", "program": "dft", "energy_above_hull_meV_per_atom": 38, "magnetic_order": "none"}, "notes_on_the_results": {"notes": ["A strain of about 1% moves atoms by up to 0.39 Å, and that cell ends about 3 meV per atom below the relaxed crystal. So the crystal is unstable, or only a small barrier keeps it from a lower structure, and there are no reliable elastic constants. Atoms of the site O4, counting that element's sites in the structure's order, move furthest, one of them roughly along b, under the strain ε₂ = +1%, ε₄ = −1.5% (x along a and y in the plane of a and b).", "A linear fit to the stresses all the same gives, in GPa, C₁₁ = 166, C₁₂ = 51.4, C₁₃ = 98.2, C₂₂ = 105, C₂₃ = 66.6, C₃₃ = 206, C₄₄ = 37.2, C₅₅ = 64.4, C₆₆ = 34.0, C₁₅ = 13.4, C₂₅ = 2.0, C₃₅ = 15.5, C₄₆ = 30.4 (atoms relaxed under strains of about 1%, x along a and y in the plane of a and b). Hill's mean of those gives a bulk modulus of 93.7 GPa and a shear modulus of 31.4 GPa. These numbers may be far off, and don't count as results.", "That fit includes the lower structure's stress, so its numbers aren't this crystal's."]}, "run_times": {"this_property": ["r²SCAN relaxation in a fixed cell for the elastic constants, 8 runs (10 atoms, 128 k-points): from 12 s (5 steps) to 40 s (11 steps) on 16 vCPUs (AMD EPYC), summing to 3.0 min."]}}